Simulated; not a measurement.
{"formula": "RbSiS3", "space_group": "P-1", "property": "relaxed structure and formation energy", "method": {"name": "r²SCAN+rVV10", "program": "dft", "known_error": "On compounds with a large volume per atom in our tests, it missed measured formation enthalpies by 0.06 eV per atom and volumes by 1.7% on average. Its competing phases and elements may have used any of our builds. Put on one zero, their energies agreed within 0.13 meV per atom in nine of ten, but about one magnetic run in fifty ended in another state."}, "notes": ["A learned potential took the relaxation's first steps, and DFT finished it. No distortion of lower symmetry was looked for, except any that an order of spins or orbitals brings, so the crystal may be unstable against one.", "The hull is built from a list of measured and predicted phases of these elements, in the same method. Most of those were relaxed by a learned potential and then loosely by DFT, which in a few left the potential's cell as it was.", "A label such as S1 counts that element's sites, in the structure's order.", "The formation energy is relative to bcc Rb, diamond Si and orthorhombic S₈.", "Our list of phases has no other structure of this formula, so none was compared.", "The gap in r²SCAN+rVV10 is typically 20 to 30% too narrow, by our tests."], "structure": {"cell": {"a": 6.181, "b": 6.968, "c": 7.108, "alpha": 101.28, "beta": 107.04, "gamma": 113.15}, "sites": [["Rb", "2i", 0.2263, 0.3525, 0.1829], ["Si", "2i", 0.2184, 0.9264, 0.5073], ["S", "2i", 0.1881, 0.637, 0.6001], ["S", "2i", 0.2099, 0.2028, 0.6959], ["S", "2i", 0.3388, 0.928, 0.2544]], "relaxed_in": "r²SCAN+rVV10", "before_relaxation": {"source": "a calculated one from the Alexandria database", "space_group": "P-1", "cell": {"a": 6.213, "b": 7.015, "c": 7.565, "alpha": 103.82, "beta": 106.26, "gamma": 111.98}, "sites": [["Rb", "2i", 0.2253, 0.3516, 0.1766], ["Si", "2i", 0.2173, 0.9264, 0.5058], ["S", "2i", 0.1889, 0.6387, 0.5893], ["S", "2i", 0.2045, 0.2038, 0.6938], ["S", "2i", 0.3441, 0.9329, 0.2687]]}}, "values": {"formation_energy_eV_per_atom": -0.997, "energy_above_hull_meV_per_atom": 66, "cohesive_energy_eV_per_atom": 3.97, "band_gap_eV": 2.58, "gap_is_direct": false, "least_direct_gap_eV": 2.91, "density_g_per_cm3": 2.77, "volume_Å3_per_atom": 25.17, "magnetic_order": "none", "dimensions_of_bonding": 3, "is_polar": false, "nearest_neighbours_Å": {"Si–S": 2.14, "S–S": 2.14, "Rb–S": 3.35}, "neighbours": {"Rb": "8 S at 3.35 to 3.69 Å [1 more S at 4.00 Å]", "Si": "5 S at 2.14 to 2.41 Å [SiS₅ trigonal bipyramid]", "S1": "1 S at 2.14 Å, 1 Si at 2.20 Å (S–S–Si 108°) and 3 Rb (1 at 3.36, 1 at 3.37 and 1 at 3.46 Å)", "S2": "2 Si at 2.15 and 2.30 Å (93° apart) and 2 Rb at 3.35 and 3.37 Å", "S3": "2 Si at 2.14 and 2.41 Å (91° apart) and 3 Rb (1 at 3.39, 1 at 3.40 and 1 at 3.69 Å)"}, "shortest_distances_of_other_pairs_Å": {"Si–Si": 3.23}, "lowest_mixture_of_other_formulas": [{"formula": "Rb2Si2S5", "space_group": "C2/c", "share_of_atoms": 0.9, "formation_energy_eV_per_atom": -1.181, "structure_is_by_analogy": true}, {"formula": "S", "share_of_atoms": 0.1}], "energy_above_that_mixture_meV_per_atom": 66}, "notes_on_the_results": {"notes": ["Through its 5 S, Si shares edges with 2 Si. That count leaves out Rb.", "No moments survive from a start with parallel spins.", "The band gap is indirect, from a point near k = (0.44, 0.07, −0.5) to the zone-boundary point k = (0, 0, 0.5). The least direct gap lies at the zone-boundary point k = (0, 0, 0.5). Here k is in the reciprocal axes of the conventional cell."]}, "run_times": {"relaxation_and_ground_state": ["The learned potential PET-MAD, first guess at the structure, which DFT may not use (10 atoms): 13 s on 4 vCPUs (AMD EPYC).", "r²SCAN+rVV10 single point, 2 runs (10 atoms): 12 s (36 k-points, spin-polarised) and 15 s (150 k-points) on 4 vCPUs (Intel Xeon).", "r²SCAN+rVV10 relaxation (10 atoms, 36 k-points, 10 steps): 11 s on 4 vCPUs (AMD EPYC 9R45).", "r²SCAN+rVV10 single point with band energies, 2 runs (10 atoms, 48 k-points): 3 s (bands at 15 k-points) and 3 s (bands at 155 k-points) on one H100 GPU.", "r²SCAN+rVV10 single point with band energies (10 atoms, 48 k-points, bands at 46 k-points): 6 s on 16 vCPUs (AMD EPYC).", "r²SCAN+rVV10 single point with band energies (10 atoms, 48 k-points, bands at 75 k-points): 10 s on 4 vCPUs (Intel Xeon 6975P-C).", "Together these used 5.7 vCPU-minutes and 5 s of an H100."]}}